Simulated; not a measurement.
{"formula": "Pt2Zn", "space_group": "I4/mmm", "property": "electric field gradients and quadrupole couplings", "method": {"name": "r²SCAN", "program": "dft", "known_error": "These runs use's own PAW data, which differ from the ground state's."}, "notes": ["The gradients are for atoms at rest. Vzz is the tensor's principal value of largest size. A coupling is the size of eQVzz/h, for the isotope's tabulated quadrupole moment Q (Stone, IAEA, INDC(NDS)-0833, 2021).", "Spin–orbit coupling is left out, which can move the gradients at and beside Pt. In our tests it moved some heavy elements' by next to nothing, and Bi's in Bi₂Se₃ by over half.", "We haven't compared a gradient at Pt with measurement, so the known error doesn't cover it."], "caution": "Some of these results are doubtful; see the notes after them.", "structure": {"cell": {"a": 2.791, "c": 11.187}, "sites": [["Pt", "4e", 0, 0, 0.3417], ["Zn", "2a", 0, 0, 0]], "relaxed_in": "r²SCAN", "starting_structure": "a calculated one, made by putting other elements into a structure from the Materials Project or the Crystallography Open Database and relaxing it with the learned potential PET-OMat"}, "values": {"sites": {"Pt": {"Vzz_1e21_V_per_m2": 6.57, "asymmetry": 0.0, "Vzz_axis": "along c"}, "Zn": {"Vzz_1e21_V_per_m2": -2.69, "asymmetry": 0.0, "isotope": "67Zn", "quadrupole_coupling_size_MHz": 7.94, "highest_NQR_line_MHz": 2.38}}}, "ground_state": {"method": "r²SCAN", "program": "dft", "energy_above_hull_meV_per_atom": 17, "magnetic_order": "none"}, "notes_on_the_results": {"notes": ["By Löwdin's projections in the DFT code, Pt's d orbitals hold 9.18 electrons, and dxy + dx²−y² − (dxz + dyz)/2 − dz² is −0.07, with z along the axis of Vzz. These counts move charge from anions to cations, so they compare only between sites with like neighbours, and to about 0.03 electron. A positive imbalance makes Vzz more positive, but uneven p orbitals, which aren't counted, often outweigh it.", "The gradient at Pt is what is left of large parts that cancel.", "At Zn, a coarser mesh of k-points may change the gradient by up to a quarter, or by 0.04 × 10²¹ V/m² where it is small.", "The remaining notes are on the crystal's structure and ground state.", "Another structure of this formula, one built by analogy with a form of Pd₂Zn, in space group Pnma, lies 12 meV per atom below the crystal."]}, "run_times": {"this_property": ["r²SCAN single point with electric field gradients (3 atoms, 21,952 k-points): 49 s on 4 vCPUs (Intel Xeon).", "r²SCAN single point with electric field gradients on a coarser k-mesh as a check (3 atoms, 9,000 k-points): 28 s on 4 vCPUs (Intel Xeon).", "r²SCAN single point (3 atoms, 4,608 k-points): 19 s on 4 vCPUs (Intel Xeon).", "Together these used 6.4 vCPU-minutes."]}}